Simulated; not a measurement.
{"subject": "Segregation of Ta in place of Si to the Σ11 (113)[1-10] symmetric tilt boundary of CoSi2 (fluorite)", "series": ["Guests in place of Si at the Σ11 (113)[1-10] symmetric tilt boundary of CoSi2 (fluorite), in which the guest changes", "Ta in place of Si at the grain boundaries of CoSi2 (fluorite), in which the boundary changes"], "method": "Plane-wave PAW r²SCAN, at a cutoff of 510 eV, with no spin–orbit coupling, zero-point energy or entropy. The periodic cell has 180 sites and one guest for every 0.94 nm² of the boundary, 8.4 Å from its images. Its size is fixed, and its second boundary, whose atoms are held, is 12.1 Å away. The learned potential PET-MAD proposed forms at the boundary from 106 starts. r²SCAN relaxed 10 of those forms, mostly the likeliest to be lowest. The perfect crystal, in a cell of 96 sites, was searched likewise. Throughout, the perfect crystal included, the guest replaces one Si atom. It may prefer another sort of site, which isn't compared here. A guest beside a vacancy wasn't tried, and a large one may lie lower there. Relaxations ran to 0.015 eV/Å, looser than the program's default, on 4 k-points with a Gaussian smearing of 0.25 eV. Each energy is a single point on 25 k-points, at a smearing of 0.15 eV, with a search for lower electronic states, extrapolated to no smearing. In those the program solves a few k-points and interpolates to the rest, which isn't its default, and the search's trials take a coarser mesh. The other cells' meshes are about as dense. The other methods are such single points on r²SCAN's lowest structures, scaled to their own volume of CoSi2: PBEsol (390 eV, lengths × 0.9993) and RPBE (390 eV, lengths × 1.0144). Neighbours are an element's atoms up to 1.25 times as far as its nearest. A Bader charge is left out where the program warned that the basins are ill-defined. A segregation energy is a form's energy less that of the guest's lowest form in the perfect crystal, so a negative one means that the boundary binds it. Whether the guest would dissolve or precipitate isn't tested.", "known_errors": "In our tests on 6 cases in conducting compounds, twice the area moved the lowest segregation energy by 0.03 eV on average (3% of the mean size, and at most 0.05 eV), and the change in the work of separation by 0.02 eV on average (2% of the mean size, and at most 0.03 eV). Harder searches on other potentials found a form over 0.05 eV lower, in the bulk or at the boundary, in 1 of 20 random cases, and on the faces in 1 of 20. The wider cells were of NiAl, RuAl and TiN, the searches were in those, ZrN and TaN, and neither had a silicide or an antisite. ", "lab_check": "Too few measurements could be compared to pass or fail our segregation energies in conducting compounds. Against the only one, a loosely measured free energy in NiAl, r²SCAN bound the guest too strongly, by 438% of the measured size.", "clean_boundary": {"method": "r²SCAN", "crystal": "fluorite", "sigma": 11, "disorientation_deg": 50.48, "energy_J_m2": 1.024, "excess_volume_A": 0.06, "work_of_separation_J_m2": 3.26, "roomiest_hole_radius_A": 2.29, "roomiest_hole_radius_in_the_bulk_A": 2.3, "repeat_in_coincidence_cells": 2, "found_by": "A search of 2,272 trials on interatomic potentials, ranked by the learned PET-MAD, varied the grains' slide, the boundary's number of atoms and its repeat, at the crystal's composition. r²SCAN relaxed the lowest candidates, and this is the lowest of those that ended soundly, or the simplest that ties with it."}, "in_the_perfect_crystal": [{"form": "in place of Si", "r²SCAN": {"site_without_the_guest": {"neighbours": "4 Co at a mean 2.30 Å and 6 Si at a mean 2.66 Å", "Voronoi_volume_A3": 13.5}, "guest_to_neighbours_A": {"Co": [2.36, 2.36, 2.36, 2.36], "Si": [2.71, 2.71, 2.71, 2.71, 2.71, 2.71]}, "guest_Voronoi_volume_A3": 14.4, "largest_move_of_the_host_A": 0.06, "guest_Bader_charge_e": 1.37, "guest_Hirshfeld_moment_muB": 0.0}, "PBEsol": {"guest_Hirshfeld_moment_muB": 0.0}, "RPBE": {"guest_Hirshfeld_moment_muB": 0.0}}], "at_the_boundary": [{"form": "in place of Si, 2.3 Å from the plane", "such_places_per_nm2": 2.13, "r²SCAN": {"site_without_the_guest": {"neighbours": "4 Co at a mean 2.37 Å and 6 Si at a mean 2.66 Å", "Voronoi_volume_A3": 13.8}, "guest_to_neighbours_A": {"Co": [2.37, 2.39, 2.41, 2.56], "Si": [2.61, 2.66, 2.68, 2.76, 2.76, 2.77]}, "guest_Voronoi_volume_A3": 14.7, "largest_move_of_the_host_A": 0.11, "guest_Bader_charge_e": 1.35, "guest_Hirshfeld_moment_muB": 0.0, "segregation_energy_eV": -0.59}, "PBEsol": {"guest_Hirshfeld_moment_muB": 0.0}, "RPBE": {"guest_Hirshfeld_moment_muB": 0.0}}, {"form": "in place of Si, 2.3 Å from the plane", "such_places_per_nm2": 2.13, "r²SCAN": {"site_without_the_guest": {"neighbours": "4 Co at a mean 2.38 Å and 6 Si at a mean 2.66 Å", "Voronoi_volume_A3": 13.8}, "guest_to_neighbours_A": {"Co": [2.37, 2.38, 2.39, 2.61], "Si": [2.61, 2.65, 2.65, 2.75, 2.77, 2.77]}, "guest_Voronoi_volume_A3": 14.6, "largest_move_of_the_host_A": 0.11, "guest_Bader_charge_e": 1.35, "guest_Hirshfeld_moment_muB": 0.0, "segregation_energy_eV": -0.52}}, {"form": "in place of Si, 1.4 Å from the plane", "such_places_per_nm2": 2.13, "r²SCAN": {"site_without_the_guest": {"neighbours": "4 Co at a mean 2.41 Å and 6 Si at a mean 2.69 Å", "Voronoi_volume_A3": 14.2}, "guest_to_neighbours_A": {"Co": [2.39, 2.45, 2.46, 2.51], "Si": [2.62, 2.66, 2.7, 2.72, 2.8, 2.96]}, "guest_Voronoi_volume_A3": 15.1, "largest_move_of_the_host_A": 0.1, "guest_Hirshfeld_moment_muB": 0.0, "segregation_energy_eV": -0.38}}, {"form": "in place of Si, 2.4 Å from the plane", "such_places_per_nm2": 2.13, "r²SCAN": {"site_without_the_guest": {"neighbours": "5 Co at a mean 2.36 Å and 6 Si at a mean 2.70 Å", "Voronoi_volume_A3": 13.1}, "guest_to_neighbours_A": {"Co": [2.34, 2.41, 2.43, 2.46, 2.57], "Si": [2.63, 2.72, 2.72, 2.75, 2.76, 2.84]}, "guest_Voronoi_volume_A3": 14.0, "largest_move_of_the_host_A": 0.17, "guest_Bader_charge_e": 1.33, "guest_Hirshfeld_moment_muB": 0.0, "segregation_energy_eV": -0.22}}, {"form": "in place of Si, 1.5 Å from the plane", "such_places_per_nm2": 2.13, "r²SCAN": {"site_without_the_guest": {"neighbours": "4 Co at a mean 2.42 Å and 6 Si at a mean 2.67 Å", "Voronoi_volume_A3": 14.2}, "guest_to_neighbours_A": {"Co": [2.4, 2.46, 2.48, 2.52], "Si": [2.61, 2.64, 2.66, 2.7, 2.79, 2.97]}, "guest_Voronoi_volume_A3": 15.0, "largest_move_of_the_host_A": 0.12, "guest_Hirshfeld_moment_muB": 0.0, "segregation_energy_eV": -0.18}}, {"form": "in place of Si, 1.5 Å from the plane", "such_places_per_nm2": 2.13, "r²SCAN": {"site_without_the_guest": {"neighbours": "4 Co at a mean 2.38 Å and 6 Si at a mean 2.69 Å", "Voronoi_volume_A3": 13.7}, "guest_to_neighbours_A": {"Co": [2.38, 2.43, 2.45, 2.53], "Si": [2.62, 2.64, 2.7, 2.71, 2.93, 2.97]}, "guest_Voronoi_volume_A3": 14.6, "largest_move_of_the_host_A": 0.19, "guest_Hirshfeld_moment_muB": 0.0, "segregation_energy_eV": -0.18}}, {"form": "off its site, 2.6 Å from the plane, with one Si site (the tightest) left empty 1.7 Å away", "such_places_per_nm2": 2.13, "r²SCAN": {"site_without_the_guest": {"neighbours": "4 Co at a mean 2.34 Å and 6 Si at a mean 2.54 Å", "Voronoi_volume_A3": 12.1}, "guest_off_that_site_A": 1.66, "guest_to_neighbours_A": {"Si": [2.49, 2.51, 2.52, 2.55, 2.58, 2.63, 2.65], "Co": [2.5, 2.59, 2.68, 2.74, 2.89, 2.95]}, "guest_Voronoi_volume_A3": 12.9, "largest_move_of_the_host_A": 0.31, "guest_Bader_charge_e": 1.11, "guest_Hirshfeld_moment_muB": 0.01, "segregation_energy_eV": 0.19}}, {"form": "in place of Si, on the plane (the roomiest site)", "such_places_per_nm2": 2.13, "r²SCAN": {"site_without_the_guest": {"neighbours": "4 Co at a mean 2.33 Å and 6 Si at a mean 2.74 Å", "Voronoi_volume_A3": 14.8}, "guest_to_neighbours_A": {"Co": [2.41, 2.42, 2.45, 2.47], "Si": [2.69, 2.71, 2.71, 2.75, 2.77, 2.83]}, "guest_Voronoi_volume_A3": 15.8, "largest_move_of_the_host_A": 0.14, "guest_Bader_charge_e": 1.33, "guest_Hirshfeld_moment_muB": 0.0, "segregation_energy_eV": 0.47}}], "lowest_form": {"segregation_energy_eV": {"r²SCAN": -0.59, "PBEsol": -0.52, "RPBE": -0.49}, "agreement": "The methods agree on the sign. In r²SCAN, PBEsol and RPBE the boundary binds the guest. They span 0.10 eV, or 17% of the largest."}, "cohesion": {"method": "The cell is parted at the weakest cut that was found for the clean boundary (others may be as weak) by 13 Å of vacuum, with a dipole correction, and relaxed. The change in the work of separation is the guest's energy on the faces less that in its lowest form at the boundary (Rice and Wang's measure), so a positive one strengthens it and a negative one embrittles it. This is ideal brittle parting, with no plasticity, and it matters only as far as the guest gathers there. r²SCAN relaxed 5 of the potential's forms on the faces.", "lab_check": "Too few measurements could be compared to pass or fail our changes to cohesion in conducting compounds. r²SCAN had the right sign for 0 of 2 guests that mechanical tests find to strengthen NiAl's boundaries, or for 2 of 2 with the guest left where the cut finds it. No other compound was checked.", "doubts": ["Some of these results are doubtful; see the notes after them."], "with_the_guest_in_its_lowest_form_on_or_just_under_either_face": {"form": "0.9 Å beneath the outermost plane of a face that ends in Co and Si, though open to the vacuum, with one Si site left empty 2.1 Å away", "r²SCAN": {"site_without_the_guest": {"neighbours": "2 Co at a mean 2.34 Å and 3 Si at a mean 2.51 Å"}, "guest_off_that_site_A": 2.14, "guest_to_neighbours_A": {"Si": [2.52, 2.52, 2.55, 2.55, 2.58], "Co": [2.63, 2.64, 2.68, 2.69]}, "largest_move_of_the_host_A": 0.5, "guest_Bader_charge_e": 1.09, "guest_Hirshfeld_moment_muB": 0.09, "change_in_work_function_eV": -0.38, "segregation_energy_eV": -0.67}, "PBEsol": {"guest_Hirshfeld_moment_muB": 0.0}, "RPBE": {"guest_Hirshfeld_moment_muB": 0.0}, "change_in_work_of_separation_eV_per_guest": {"r²SCAN": -0.08, "PBEsol": 0.01, "RPBE": 0.09}, "at_this_coverage": {"r²SCAN": {"J_m2": -0.01, "percent_of_the_clean_work": -0.4}}, "agreement": "The methods disagree on the sign. In r²SCAN it lowers the work of separation of the boundary. In RPBE it raises the work of separation of the boundary. In PBEsol the value is within 0.05 eV of zero. They span 0.17 eV, or 189% of the largest."}, "with_the_guest_left_where_that_cut_finds_it": {"form": "in place of Si, 1.9 Å beneath the outermost plane of a face that ends in Co and Si, though open to the vacuum", "r²SCAN": {"site_without_the_guest": {"neighbours": "3 Co at a mean 2.29 Å and 5 Si at a mean 2.69 Å"}, "guest_off_that_site_A": 0.36, "guest_to_neighbours_A": {"Co": [2.42, 2.46, 2.48], "Si": [2.66, 2.68, 2.78, 2.82, 2.93, 3.28]}, "largest_move_of_the_host_A": 0.39, "guest_Bader_charge_e": 1.29, "guest_Hirshfeld_moment_muB": 0.0, "change_in_work_function_eV": -0.06, "segregation_energy_eV": -0.3}, "PBEsol": {"guest_Hirshfeld_moment_muB": 0.0}, "RPBE": {"guest_Hirshfeld_moment_muB": 0.0}, "change_in_work_of_separation_eV_per_guest": {"r²SCAN": 0.28, "PBEsol": 0.31, "RPBE": 0.36}, "at_this_coverage": {"r²SCAN": {"J_m2": 0.05, "percent_of_the_clean_work": 1.5}}, "agreement": "The methods agree on the sign. In r²SCAN, PBEsol and RPBE it raises the work of this parting, which isn't the easiest. They span 0.08 eV, or 22% of the largest."}, "notes_on_the_results": {"doubts": ["In r²SCAN, on the faces, the cell without the guest is magnetic, which may be an artefact.", "So its faces are metastable, and the value of a guest that disturbs them is unsure by up to about 0.6 eV."]}}, "structure": {"about": "The lowest form at the boundary, relaxed in r²SCAN, in Å, from the guest outwards. The boundary is normal to z.", "cell": [[9.397, 6.233, 0.0], [-5.638, 6.233, 0.0], [0.0, 0.0, 24.167]], "atoms": "Ta 0.00 0.00 0.00; Co 1.92 0.59 1.26; Co -1.93 0.59 1.29; Co 0.00 -2.41 -0.18; Co -0.04 1.11 -2.31; Si -0.08 -1.31 -2.26; Si -1.95 1.65 -0.75; Si 1.97 1.60 -0.87; Si 1.89 -1.71 1.07; Si -1.88 -1.71 1.08; Si 0.00 1.14 2.53; Si 0.00 3.19 -1.06; Si 1.89 -2.96 -1.12; Si -1.90 -3.04 -1.08; Si -3.79 -0.01 0.10; Si 3.79 0.00 0.10; Si 1.89 2.83 1.85; Si -1.89 2.84 1.85; Si 1.89 -0.52 3.35; Si -1.89 -0.54 3.36; Si 0.00 -3.43 1.86; Co -1.88 -0.46 -3.55; Co 1.89 3.91 -0.19; Co -3.75 -2.28 -0.16; Co 3.77 -2.27 -0.17; Si -3.64 -1.22 -2.18; Si 1.90 1.70 -3.72; Co -3.70 1.17 -2.32; Co 0.00 0.03 4.55; Co 1.87 -2.82 3.06; Co 0.00 3.39 3.06; Co -1.88 -2.84 3.05; Si 3.89 -1.21 -2.18; Si 0.08 0.13 -4.63; Si -1.90 1.82 -3.82; Si 0.02 4.51 1.07; Co 3.85 1.19 -2.31; Si 3.79 1.15 2.53; Si 0.00 3.32 -3.33; Si -3.79 1.15 2.54; Si 1.88 -2.77 -3.36; Si 0.00 -4.71 -0.86; Si -0.01 -2.27 4.24; Si -1.88 -2.91 -3.35; Co -0.03 -2.20 -4.31; Si 3.78 3.31 -1.13; Si -3.75 -3.41 1.84; Si -0.01 2.29 5.05; Si 1.75 4.98 -2.19; Co -5.66 0.57 1.25; Co 5.66 0.57 1.27; Si 0.00 -4.56 -3.71; Co 3.77 0.04 4.53; Co -3.77 0.04 4.54; Si 5.63 1.62 -0.73; Si 3.69 0.15 -4.62; Co 3.77 3.40 3.05; Co -1.95 -5.12 -2.27; Si -5.65 -1.71 1.07; Si -1.87 -5.11 2.55; Si -3.83 0.15 -4.63; Si -1.88 0.60 5.75; Si 1.89 0.59 5.75; Co -3.72 -2.13 -4.31; Si 1.88 -1.58 -5.57; Si -3.75 -2.26 4.23; Si 3.76 -2.26 4.23; Si 1.89 3.96 4.24; Co 3.78 -2.13 -4.30; Si 3.77 3.48 -3.36; Co -1.88 0.70 -5.80; Co 1.88 0.71 -5.81; Si -1.87 -1.62 -5.64; Co 1.86 4.05 -4.29; Si 1.88 6.21 0.06; Si -5.64 -0.54 3.34; Si 5.65 -0.54 3.35; Si 0.01 -1.11 6.53; Co 5.64 -0.47 -3.54; Si -1.89 -3.95 5.05; Si -3.75 2.29 5.04; Si 3.77 2.29 5.04; Si 5.62 1.82 -3.82; Co 1.88 2.83 6.30; Co 0.00 -3.40 6.30; Co -1.88 2.84 6.30; Si -0.01 -3.29 -6.36; Si -0.01 1.26 -7.05; Si 1.87 2.95 -6.34; Si -1.87 2.95 -6.35; Si 0.01 4.62 -5.63; Si 3.75 -1.08 6.47; Si -3.77 -1.08 6.47; Si -1.80 -6.11 -4.61; Co -1.87 -6.21 4.57; Co -1.91 -0.55 7.79; Co 1.90 -0.50 7.80; Si -3.75 -3.28 -6.35; Si 5.64 0.60 5.75; Si -5.64 -1.57 -5.56; Si -5.64 0.60 5.76; Co -3.76 -3.39 6.30; Si -3.75 1.27 -7.05; Si 3.77 1.27 -7.05; Si 1.88 -0.41 -7.87; Si -1.88 -0.42 -7.88; Co 5.64 0.70 -5.79; Co -5.64 0.71 -5.81; Si -1.81 -2.84 7.47; Si 1.80 -2.82 7.49; Si 0.07 3.39 7.47; Co 1.88 -2.71 -7.54; Co -1.88 -2.73 -7.58; Co 0.00 3.51 -7.57; Si 1.89 5.12 6.53; Si -1.85 1.72 8.28; Si -0.01 0.06 8.74; Si 1.87 1.86 8.40; Si -1.89 -4.97 -7.06; Si 0.01 -2.15 -8.76; Si 3.68 3.41 7.49; Co 0.00 0.16 -9.05; Co 3.76 3.52 -7.54; Si -0.01 -4.37 8.40; Si 3.76 0.23 8.74; Si -3.76 0.23 8.74; Co 3.76 -2.24 8.56; Co -3.76 -2.24 8.56; Co 5.61 -0.56 7.79; Co -5.61 -0.50 7.80; Si -5.64 -0.41 -7.87; Si 5.64 -0.42 -7.87; Si 3.76 -2.14 -8.75; Si -3.76 -2.14 -8.75; Co 3.76 0.17 -9.04; Co -3.76 0.17 -9.04; Si 1.88 4.09 -8.75; Si 0.01 2.41 -9.58; Co -0.07 2.37 9.80; Si 5.66 1.72 8.28; Si 2.01 -1.44 9.91; Si -2.00 -1.47 9.91; Si 1.88 0.73 -10.24; Si -1.88 0.73 -10.25; Si -1.87 -3.82 -9.58; Si 3.75 2.42 -9.56; Si -3.76 2.42 -9.56; Co -1.95 -3.87 9.80; Co -3.70 2.42 9.85; Co 3.82 2.42 9.85; Si -1.88 -6.17 8.74; Si -0.01 0.26 10.97; Si -0.13 4.77 9.91; Co -1.88 -6.07 -9.05; Si 0.01 -0.98 -11.02; Co 0.01 -3.26 -10.85; Co -1.88 2.98 -10.82; Co 1.88 2.98 -10.85; Si -5.51 -1.44 9.91; Si 1.87 1.98 11.25; Si -3.75 0.32 11.01; Si 3.77 0.32 11.01; Si 3.75 -0.98 -11.01; Si -1.87 1.92 11.36; Si -3.77 -0.98 -11.01; Si -5.64 0.73 -10.24; Si 5.64 0.73 -10.25; Co -3.76 -3.25 -10.82; Si -0.01 -4.25 11.25; Co 1.89 -0.36 11.90; Co -1.89 -0.42 11.92; Si 1.89 5.25 -11.03; Si 1.88 -2.67 -12.01; Si -1.88 -2.70 -12.01; Si 0.00 3.54 -12.01; Si -1.89 -5.98 10.97; Si 5.65 1.92 11.36; Si 3.76 3.57 -12.01; Co -5.63 -0.36 11.90; Co 5.63 -0.42 11.92"}, "run_times": ["relaxations with the learned potential PET-MAD, which propose the guest's sites, 3 runs (96 to 180 atoms): 79 to 702 s each on 16 vCPUs (AMD EPYC, Intel Xeon).", "r²SCAN relaxation, 14 runs (96 to 180 atoms): 70 to 464 s each on 8 vCPUs (AMD EPYC, Intel Xeon).", "r²SCAN single point, with a search for lower electronic states, in the DFT code, 2 runs (96 atoms): 477 to 797 s each on 8 vCPUs (AMD EPYC).", "PBEsol stresses of the perfect crystal, for its lattice, in the DFT code (3 atoms): 6 s on 16 vCPUs (AMD EPYC).", "PBEsol single point, with a search for lower electronic states, in the DFT code, 2 runs (96 atoms): 176 to 179 s each on 8 vCPUs (AMD EPYC).", "RPBE stresses of the perfect crystal, for its lattice, in the DFT code (3 atoms): 6 s on 16 vCPUs (AMD EPYC).", "RPBE single point, with a search for lower electronic states, in the DFT code, 2 runs (96 atoms): 163 to 331 s each on 8 vCPUs (AMD EPYC).", "r²SCAN single point, with a search for lower electronic states, in the DFT code, 9 runs (180 atoms): 58 to 111 s each on one H200.", "r²SCAN single point, with a search for lower electronic states, in the DFT code, 4 runs (180 atoms): 61 to 80 s each on one H100.", "PBEsol single point, with a search for lower electronic states, in the DFT code, 4 runs (180 atoms): 21 to 33 s each on one H200.", "RPBE single point, with a search for lower electronic states, in the DFT code, 2 runs (180 atoms): 27 to 41 s each on one H100.", "RPBE single point, with a search for lower electronic states, in the DFT code, 2 runs (180 atoms): 23 to 42 s each on one H200.", "r²SCAN relaxation, 2 runs (180 atoms): 28 to 31 s each on one H100.", "r²SCAN relaxation, 5 runs (180 atoms): 411 to 2,599 s each on 16 vCPUs (AMD EPYC, Intel Xeon).", "r²SCAN relaxation, 4 runs (180 atoms): 16 to 37 s each on one H200.", "r²SCAN single point, with a search for lower electronic states, in the DFT code, 4 runs (180 atoms): 1,271 to 1,788 s each on 32 vCPUs (AMD EPYC, Intel Xeon).", "PBEsol single point, with a search for lower electronic states, in the DFT code (180 atoms): 1,198 s on 32 vCPUs (AMD EPYC 9755).", "RPBE single point, with a search for lower electronic states, in the DFT code (180 atoms): 4,282 s on 32 vCPUs (Intel Xeon)."]}